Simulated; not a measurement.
{"series": "A molecule breaks one of a surface atom's bonds (the etchant: H₂O; the surface: Si(100)-(2×1), with one NH₂ and one H on each dimer, and every NH₂ on the same side of the row; the site: 1; the bond: to NH₂; the atom's end groups: (NH₂); the atom's bonds to the solid: 3)", "what_changes": "the proton's relay", "about": "These values are gathered from the members' own records, and the series may have further members that aren't given here. A pair of members is compared in the methods that have both. The methods disagree on it if two put it in opposite orders, each by more than any stated margin, and it's otherwise too close to tell if one is within that margin. Signs are counted likewise. A percentage is null where the mean size is within the margin. Agreement between methods doesn't show that they're right.", "quantities": [{"quantity": "the barrier from the lowest earlier minimum on the surface to the saddle, in eV", "methods_and_checks": ["Plane-wave PAW DFT on slabs in VASP 6.6.1, with no zero-point terms. A learned potential proposed the structures, r²SCAN+rVV10 converged them, and any other method is a single point on those. Where 17 saddles from the same search were set against experiments, mostly for small molecules on silicon and metals, r²SCAN+rVV10's energy from the gas was off by 0.38 eV on average (70% of their mean size), and too low in 16. Against seven measured activation energies of eliminations from silanes, halodisilanes and germanes in the gas, r²SCAN+rVV10 with zero-point terms was off by 0.18 eV on average (8%), and missed our mark on the changes between like reactions (0.28 eV off, or about 100% of their mean size). On those molecules ωB97M-V (7%) and CCSD(T) (5%) met our marks. The highest step of one atom's removal didn't predict the measured activation energies of eight whole etches of Si and SiO₂, and missed our mark. Three of those, all by halogens or their atoms, had a stage for which no path to a stable product was found, and the other five were off by 0.8 eV on average (about 80%). These checks, and any counts of repeated searches, are from calculations in our DFT code, another code. The quickest 26 of 28 steps that were searched afresh in both codes had the same sort of outcome, though in one a search found only a part of the path. Their r²SCAN+rVV10 barriers and other energies differed by a mean 0.018 eV (under 2%), and by at most 0.05 eV but for two reaction energies (0.13 and 0.28 eV), whose searches probably found different products. The other 2 weren't compared. RPBE has no dispersion term, so can put a state that dispersion binds, as it does a large adsorbed molecule, far too high. The methods' agreement is therefore also counted without it. A value “on a cluster” is a hybrid's on the slab, corrected to the named method on a cluster that is cut from it, and so isn't independent of that hybrid's."], "members": [{"member": "H₂O", "r²SCAN+rVV10": 0.9, "HSE06-D3(BJ)": 0.99, "rev-vdW-DF2": 0.83, "RPBE": 1.02, "ωB97M-V on a cluster": 1.1}, {"member": "none", "r²SCAN+rVV10": 0.85, "HSE06-D3(BJ)": 0.95, "rev-vdW-DF2": 0.72, "RPBE": 1.01, "ωB97M-V on a cluster": 0.86}], "agreement": {"margin": 0.03, "all methods but RPBE and ωB97M-V on a cluster": {"on_each_member's_sign": {"agree": 2, "disagree": 0}, "on_each_pair's_order": {"agree": 1, "disagree": 0}}, "all methods": {"on_each_member's_sign": {"agree": 2, "disagree": 0}, "on_each_pair's_order": {"agree": 0, "disagree": 0, "too_close_to_tell": 1}}, "HSE06-D3(BJ) against r²SCAN+rVV10": {"on_each_member's_sign": {"agree": 2, "disagree": 0}, "on_each_pair's_order": {"agree": 1, "disagree": 0}, "mean_difference": 0.095, "mean_absolute_difference_as_percent_of_the_mean_size": 10.9, "mean_absolute_difference_in_changes_between_members_as_percent_of_their_mean_size": 20.0}, "rev-vdW-DF2 against r²SCAN+rVV10": {"on_each_member's_sign": {"agree": 2, "disagree": 0}, "on_each_pair's_order": {"agree": 1, "disagree": 0}, "mean_difference": -0.1, "mean_absolute_difference_as_percent_of_the_mean_size": 11.4, "mean_absolute_difference_in_changes_between_members_as_percent_of_their_mean_size": 120.0}, "RPBE against r²SCAN+rVV10": {"on_each_member's_sign": {"agree": 2, "disagree": 0}, "on_each_pair's_order": {"agree": 0, "disagree": 0, "too_close_to_tell": 1}, "mean_difference": 0.14, "mean_absolute_difference_as_percent_of_the_mean_size": 16.0, "mean_absolute_difference_in_changes_between_members_as_percent_of_their_mean_size": 80.0}, "ωB97M-V on a cluster against r²SCAN+rVV10": {"on_each_member's_sign": {"agree": 2, "disagree": 0}, "on_each_pair's_order": {"agree": 1, "disagree": 0}, "mean_difference": 0.105, "mean_absolute_difference_as_percent_of_the_mean_size": 12.0, "mean_absolute_difference_in_changes_between_members_as_percent_of_their_mean_size": 380.0}}}, {"quantity": "the largest rise on the whole way from the reactants to the products, any desorption included, in eV", "methods_and_checks": ["Plane-wave PAW DFT on slabs in VASP 6.6.1, with no zero-point terms. A learned potential proposed the structures, r²SCAN+rVV10 converged them, and any other method is a single point on those. Where 17 saddles from the same search were set against experiments, mostly for small molecules on silicon and metals, r²SCAN+rVV10's energy from the gas was off by 0.38 eV on average (70% of their mean size), and too low in 16. Against seven measured activation energies of eliminations from silanes, halodisilanes and germanes in the gas, r²SCAN+rVV10 with zero-point terms was off by 0.18 eV on average (8%), and missed our mark on the changes between like reactions (0.28 eV off, or about 100% of their mean size). On those molecules ωB97M-V (7%) and CCSD(T) (5%) met our marks. The highest step of one atom's removal didn't predict the measured activation energies of eight whole etches of Si and SiO₂, and missed our mark. Three of those, all by halogens or their atoms, had a stage for which no path to a stable product was found, and the other five were off by 0.8 eV on average (about 80%). These checks, and any counts of repeated searches, are from calculations in our DFT code, another code. The quickest 26 of 28 steps that were searched afresh in both codes had the same sort of outcome, though in one a search found only a part of the path. Their r²SCAN+rVV10 barriers and other energies differed by a mean 0.018 eV (under 2%), and by at most 0.05 eV but for two reaction energies (0.13 and 0.28 eV), whose searches probably found different products. The other 2 weren't compared. RPBE has no dispersion term, so can put a state that dispersion binds, as it does a large adsorbed molecule, far too high. The methods' agreement is therefore also counted without it. A value “on a cluster” is a hybrid's on the slab, corrected to the named method on a cluster that is cut from it, and so isn't independent of that hybrid's."], "members": [{"member": "H₂O", "r²SCAN+rVV10": 0.9, "HSE06-D3(BJ)": 0.99, "rev-vdW-DF2": 0.83, "RPBE": 1.02, "ωB97M-V on a cluster": 1.1}, {"member": "none", "r²SCAN+rVV10": 0.85, "HSE06-D3(BJ)": 0.95, "rev-vdW-DF2": 0.72, "RPBE": 1.01, "ωB97M-V on a cluster": 0.86}], "agreement": {"margin": 0.03, "all methods but RPBE and ωB97M-V on a cluster": {"on_each_member's_sign": {"agree": 2, "disagree": 0}, "on_each_pair's_order": {"agree": 1, "disagree": 0}}, "all methods": {"on_each_member's_sign": {"agree": 2, "disagree": 0}, "on_each_pair's_order": {"agree": 0, "disagree": 0, "too_close_to_tell": 1}}, "HSE06-D3(BJ) against r²SCAN+rVV10": {"on_each_member's_sign": {"agree": 2, "disagree": 0}, "on_each_pair's_order": {"agree": 1, "disagree": 0}, "mean_difference": 0.095, "mean_absolute_difference_as_percent_of_the_mean_size": 10.9, "mean_absolute_difference_in_changes_between_members_as_percent_of_their_mean_size": 20.0}, "rev-vdW-DF2 against r²SCAN+rVV10": {"on_each_member's_sign": {"agree": 2, "disagree": 0}, "on_each_pair's_order": {"agree": 1, "disagree": 0}, "mean_difference": -0.1, "mean_absolute_difference_as_percent_of_the_mean_size": 11.4, "mean_absolute_difference_in_changes_between_members_as_percent_of_their_mean_size": 120.0}, "RPBE against r²SCAN+rVV10": {"on_each_member's_sign": {"agree": 2, "disagree": 0}, "on_each_pair's_order": {"agree": 0, "disagree": 0, "too_close_to_tell": 1}, "mean_difference": 0.14, "mean_absolute_difference_as_percent_of_the_mean_size": 16.0, "mean_absolute_difference_in_changes_between_members_as_percent_of_their_mean_size": 80.0}, "ωB97M-V on a cluster against r²SCAN+rVV10": {"on_each_member's_sign": {"agree": 2, "disagree": 0}, "on_each_pair's_order": {"agree": 1, "disagree": 0}, "mean_difference": 0.105, "mean_absolute_difference_as_percent_of_the_mean_size": 12.0, "mean_absolute_difference_in_changes_between_members_as_percent_of_their_mean_size": 380.0}}}, {"quantity": "the saddle's energy from the gas, in eV", "methods_and_checks": ["Plane-wave PAW DFT on slabs in VASP 6.6.1, with no zero-point terms. A learned potential proposed the structures, r²SCAN+rVV10 converged them, and any other method is a single point on those. Where 17 saddles from the same search were set against experiments, mostly for small molecules on silicon and metals, r²SCAN+rVV10's energy from the gas was off by 0.38 eV on average (70% of their mean size), and too low in 16. Against seven measured activation energies of eliminations from silanes, halodisilanes and germanes in the gas, r²SCAN+rVV10 with zero-point terms was off by 0.18 eV on average (8%), and missed our mark on the changes between like reactions (0.28 eV off, or about 100% of their mean size). On those molecules ωB97M-V (7%) and CCSD(T) (5%) met our marks. The highest step of one atom's removal didn't predict the measured activation energies of eight whole etches of Si and SiO₂, and missed our mark. Three of those, all by halogens or their atoms, had a stage for which no path to a stable product was found, and the other five were off by 0.8 eV on average (about 80%). These checks, and any counts of repeated searches, are from calculations in our DFT code, another code. The quickest 26 of 28 steps that were searched afresh in both codes had the same sort of outcome, though in one a search found only a part of the path. Their r²SCAN+rVV10 barriers and other energies differed by a mean 0.018 eV (under 2%), and by at most 0.05 eV but for two reaction energies (0.13 and 0.28 eV), whose searches probably found different products. The other 2 weren't compared. RPBE has no dispersion term, so can put a state that dispersion binds, as it does a large adsorbed molecule, far too high. The methods' agreement is therefore also counted without it. A value “on a cluster” is a hybrid's on the slab, corrected to the named method on a cluster that is cut from it, and so isn't independent of that hybrid's."], "members": [{"member": "H₂O", "r²SCAN+rVV10": -0.26, "HSE06-D3(BJ)": -0.09, "rev-vdW-DF2": -0.27, "RPBE": 0.66, "ωB97M-V on a cluster": 0.02}, {"member": "none", "r²SCAN+rVV10": 0.3, "HSE06-D3(BJ)": 0.43, "rev-vdW-DF2": 0.2, "RPBE": 0.82, "ωB97M-V on a cluster": 0.36}], "agreement": {"margin": 0.03, "all methods but RPBE and ωB97M-V on a cluster": {"on_each_member's_sign": {"agree": 2, "disagree": 0}, "on_each_pair's_order": {"agree": 1, "disagree": 0}}, "all methods": {"on_each_member's_sign": {"agree": 1, "disagree": 1}, "on_each_pair's_order": {"agree": 1, "disagree": 0}}, "HSE06-D3(BJ) against r²SCAN+rVV10": {"on_each_member's_sign": {"agree": 2, "disagree": 0}, "on_each_pair's_order": {"agree": 1, "disagree": 0}, "mean_difference": 0.15, "mean_absolute_difference_as_percent_of_the_mean_size": 53.6, "mean_absolute_difference_in_changes_between_members_as_percent_of_their_mean_size": 7.1}, "rev-vdW-DF2 against r²SCAN+rVV10": {"on_each_member's_sign": {"agree": 2, "disagree": 0}, "on_each_pair's_order": {"agree": 1, "disagree": 0}, "mean_difference": -0.055, "mean_absolute_difference_as_percent_of_the_mean_size": 19.6, "mean_absolute_difference_in_changes_between_members_as_percent_of_their_mean_size": 16.1}, "RPBE against r²SCAN+rVV10": {"on_each_member's_sign": {"agree": 1, "disagree": 1}, "on_each_pair's_order": {"agree": 1, "disagree": 0}, "mean_difference": 0.72, "mean_absolute_difference_as_percent_of_the_mean_size": 257.1, "mean_absolute_difference_in_changes_between_members_as_percent_of_their_mean_size": 71.4}, "ωB97M-V on a cluster against r²SCAN+rVV10": {"on_each_member's_sign": {"agree": 1, "disagree": 0, "too_close_to_tell": 1}, "on_each_pair's_order": {"agree": 1, "disagree": 0}, "mean_difference": 0.17, "mean_absolute_difference_as_percent_of_the_mean_size": 60.7, "mean_absolute_difference_in_changes_between_members_as_percent_of_their_mean_size": 39.3}}}, {"quantity": "the adsorption energy, in eV", "methods_and_checks": ["Plane-wave PAW DFT on slabs in VASP 6.6.1, with no zero-point terms. A learned potential proposed the structures, r²SCAN+rVV10 converged them, and any other method is a single point on those. Where 17 saddles from the same search were set against experiments, mostly for small molecules on silicon and metals, r²SCAN+rVV10's energy from the gas was off by 0.38 eV on average (70% of their mean size), and too low in 16. Against seven measured activation energies of eliminations from silanes, halodisilanes and germanes in the gas, r²SCAN+rVV10 with zero-point terms was off by 0.18 eV on average (8%), and missed our mark on the changes between like reactions (0.28 eV off, or about 100% of their mean size). On those molecules ωB97M-V (7%) and CCSD(T) (5%) met our marks. The highest step of one atom's removal didn't predict the measured activation energies of eight whole etches of Si and SiO₂, and missed our mark. Three of those, all by halogens or their atoms, had a stage for which no path to a stable product was found, and the other five were off by 0.8 eV on average (about 80%). These checks, and any counts of repeated searches, are from calculations in our DFT code, another code. The quickest 26 of 28 steps that were searched afresh in both codes had the same sort of outcome, though in one a search found only a part of the path. Their r²SCAN+rVV10 barriers and other energies differed by a mean 0.018 eV (under 2%), and by at most 0.05 eV but for two reaction energies (0.13 and 0.28 eV), whose searches probably found different products. The other 2 weren't compared. RPBE has no dispersion term, so can put a state that dispersion binds, as it does a large adsorbed molecule, far too high. The methods' agreement is therefore also counted without it. A value “on a cluster” is a hybrid's on the slab, corrected to the named method on a cluster that is cut from it, and so isn't independent of that hybrid's."], "members": [{"member": "H₂O", "r²SCAN+rVV10": -1.16, "HSE06-D3(BJ)": -1.09, "rev-vdW-DF2": -1.1, "RPBE": -0.36, "ωB97M-V on a cluster": -1.07}, {"member": "none", "r²SCAN+rVV10": -0.55, "HSE06-D3(BJ)": -0.52, "rev-vdW-DF2": -0.52, "RPBE": -0.19, "ωB97M-V on a cluster": -0.5}], "agreement": {"margin": 0.03, "all methods but RPBE and ωB97M-V on a cluster": {"on_each_member's_sign": {"agree": 2, "disagree": 0}, "on_each_pair's_order": {"agree": 1, "disagree": 0}}, "all methods": {"on_each_member's_sign": {"agree": 2, "disagree": 0}, "on_each_pair's_order": {"agree": 1, "disagree": 0}}, "HSE06-D3(BJ) against r²SCAN+rVV10": {"on_each_member's_sign": {"agree": 2, "disagree": 0}, "on_each_pair's_order": {"agree": 1, "disagree": 0}, "mean_difference": 0.05, "mean_absolute_difference_as_percent_of_the_mean_size": 5.8, "mean_absolute_difference_in_changes_between_members_as_percent_of_their_mean_size": 6.6}, "rev-vdW-DF2 against r²SCAN+rVV10": {"on_each_member's_sign": {"agree": 2, "disagree": 0}, "on_each_pair's_order": {"agree": 1, "disagree": 0}, "mean_difference": 0.045, "mean_absolute_difference_as_percent_of_the_mean_size": 5.3, "mean_absolute_difference_in_changes_between_members_as_percent_of_their_mean_size": 4.9}, "RPBE against r²SCAN+rVV10": {"on_each_member's_sign": {"agree": 2, "disagree": 0}, "on_each_pair's_order": {"agree": 1, "disagree": 0}, "mean_difference": 0.58, "mean_absolute_difference_as_percent_of_the_mean_size": 67.8, "mean_absolute_difference_in_changes_between_members_as_percent_of_their_mean_size": 72.1}, "ωB97M-V on a cluster against r²SCAN+rVV10": {"on_each_member's_sign": {"agree": 2, "disagree": 0}, "on_each_pair's_order": {"agree": 1, "disagree": 0}, "mean_difference": 0.07, "mean_absolute_difference_as_percent_of_the_mean_size": 8.2, "mean_absolute_difference_in_changes_between_members_as_percent_of_their_mean_size": 6.6}}}, {"quantity": "the reaction energy, in eV", "methods_and_checks": ["Plane-wave PAW DFT on slabs in VASP 6.6.1, with no zero-point terms. A learned potential proposed the structures, r²SCAN+rVV10 converged them, and any other method is a single point on those. Where 17 saddles from the same search were set against experiments, mostly for small molecules on silicon and metals, r²SCAN+rVV10's energy from the gas was off by 0.38 eV on average (70% of their mean size), and too low in 16. Against seven measured activation energies of eliminations from silanes, halodisilanes and germanes in the gas, r²SCAN+rVV10 with zero-point terms was off by 0.18 eV on average (8%), and missed our mark on the changes between like reactions (0.28 eV off, or about 100% of their mean size). On those molecules ωB97M-V (7%) and CCSD(T) (5%) met our marks. The highest step of one atom's removal didn't predict the measured activation energies of eight whole etches of Si and SiO₂, and missed our mark. Three of those, all by halogens or their atoms, had a stage for which no path to a stable product was found, and the other five were off by 0.8 eV on average (about 80%). These checks, and any counts of repeated searches, are from calculations in our DFT code, another code. The quickest 26 of 28 steps that were searched afresh in both codes had the same sort of outcome, though in one a search found only a part of the path. Their r²SCAN+rVV10 barriers and other energies differed by a mean 0.018 eV (under 2%), and by at most 0.05 eV but for two reaction energies (0.13 and 0.28 eV), whose searches probably found different products. The other 2 weren't compared. RPBE has no dispersion term, so can put a state that dispersion binds, as it does a large adsorbed molecule, far too high. The methods' agreement is therefore also counted without it. A value “on a cluster” is a hybrid's on the slab, corrected to the named method on a cluster that is cut from it, and so isn't independent of that hybrid's. A relay comes back unchanged, so it can't change this energy. Any differences here only show which forms of the surface and the product each case's search found."], "members": [{"member": "H₂O", "r²SCAN+rVV10": -0.43, "HSE06-D3(BJ)": -0.37, "rev-vdW-DF2": -0.41, "RPBE": -0.43, "ωB97M-V on a cluster": -0.41}, {"member": "none", "r²SCAN+rVV10": -0.44, "HSE06-D3(BJ)": -0.37, "rev-vdW-DF2": -0.41, "RPBE": -0.45, "ωB97M-V on a cluster": -0.41}], "agreement": {"margin": 0.03, "all methods but RPBE and ωB97M-V on a cluster": {"on_each_member's_sign": {"agree": 2, "disagree": 0}, "on_each_pair's_order": {"agree": 0, "disagree": 0, "too_close_to_tell": 1}}, "all methods": {"on_each_member's_sign": {"agree": 2, "disagree": 0}, "on_each_pair's_order": {"agree": 0, "disagree": 0, "too_close_to_tell": 1}}, "HSE06-D3(BJ) against r²SCAN+rVV10": {"on_each_member's_sign": {"agree": 2, "disagree": 0}, "on_each_pair's_order": {"agree": 0, "disagree": 0, "too_close_to_tell": 1}, "mean_difference": 0.065, "mean_absolute_difference_as_percent_of_the_mean_size": 14.9, "mean_absolute_difference_in_changes_between_members_as_percent_of_their_mean_size": null}, "rev-vdW-DF2 against r²SCAN+rVV10": {"on_each_member's_sign": {"agree": 2, "disagree": 0}, "on_each_pair's_order": {"agree": 0, "disagree": 0, "too_close_to_tell": 1}, "mean_difference": 0.025, "mean_absolute_difference_as_percent_of_the_mean_size": 5.7, "mean_absolute_difference_in_changes_between_members_as_percent_of_their_mean_size": null}, "RPBE against r²SCAN+rVV10": {"on_each_member's_sign": {"agree": 2, "disagree": 0}, "on_each_pair's_order": {"agree": 0, "disagree": 0, "too_close_to_tell": 1}, "mean_difference": -0.005, "mean_absolute_difference_as_percent_of_the_mean_size": 1.1, "mean_absolute_difference_in_changes_between_members_as_percent_of_their_mean_size": null}, "ωB97M-V on a cluster against r²SCAN+rVV10": {"on_each_member's_sign": {"agree": 2, "disagree": 0}, "on_each_pair's_order": {"agree": 0, "disagree": 0, "too_close_to_tell": 1}, "mean_difference": 0.025, "mean_absolute_difference_as_percent_of_the_mean_size": 5.7, "mean_absolute_difference_in_changes_between_members_as_percent_of_their_mean_size": null}}}]}